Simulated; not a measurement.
{"formula": "Sn5S6", "space_group": "C2/m", "property": "surface energy and work function", "of": {"face": "(1 0 -1)", "termination": "Sn5S6, with Sn5S6 at 2.80 Å beneath it as cut"}, "method": {"name": "r²SCAN+rVV10 on a slab", "program": "dft", "known_error": "In our r²SCAN tests, work functions were 0.2 eV too low on average and up to 0.7 (37 faces of 16 crystals), and five elements' mean surface energies within 21% of measurement; compounds' are untested."}, "notes": ["The surface stress is rough: in our test on one face of a metal, it went from 0.8 to 1.9 N/m with the mesh and the thickness.", "The cut breaks 10.5 Sn–S (2.79 to 2.82 Å) bonds per nm², for the two new faces together.", "The slab is bare and stoichiometric. A learned potential (PET-OMat) chose its cut and starting positions, from which r²SCAN+rVV10 relaxed it, with its middle held. A reconstruction may have been missed, and no other thickness was tried.", "The values leave out spin–orbit coupling."], "caution": "Some of these results are doubtful; see the notes after them.", "structure": {"cell": {"a": 6.912, "b": 11.819, "c": 6.898, "beta": 108.46}, "sites": [["Sn", "2a", 0, 0, 0], ["Sn", "4g", 0, 0.3348, 0], ["Sn", "4h", 0, 0.164, 0.5], ["S", "4i", 0.2309, 0, 0.7343], ["S", "8j", 0.2372, 0.1715, 0.2404]], "relaxed_in": "r²SCAN+rVV10", "starting_structure": "a calculated one from the Alexandria database", "slab": {"atoms": 44, "thickness_A": 11.2, "surface_cell": {"a": 8.07, "b": 11.82, "gamma": 90.0}}}, "values": {"surface_energy_J_per_m2": 0.36, "work_function_eV": 4.63, "tensile_surface_stress_averaged_over_directions_N_per_m": 0.0, "outer_atoms_move_out_from_slab_middle_A": {"S": {"least": -0.39, "greatest": -0.27}, "Sn": -0.05}}, "ground_state": {"method": "r²SCAN+rVV10", "program": "dft", "energy_above_hull_meV_per_atom": 91, "magnetic_order": "none"}, "notes_on_the_results": {"notes": ["The atoms of so soft a crystal can stay where the learned potential left them, with forces under the limit, so the outer atoms' moves are unsure.", "The remaining notes are on the crystal's structure and ground state.", "Started from a learned potential's guess instead, DFT relaxes the crystal into another form, with space group C2/m and 25.90 Å³ per atom, which is 16 meV per atom lower, and which the energy above the hull doesn't count."]}, "run_times": {"this_property": ["The learned potential PET-OMat, first guess at the structure, which DFT may not use (11 atoms): 10 s on 4 vCPUs (AMD EPYC).", "The learned potential PET-OMat, screening and relaxations of candidate slabs, 3 runs (at most 112 atoms): from 51 s (1 face) to 5.3 min (17 faces) on 16 vCPUs, summing to 7.3 min.", "r²SCAN+rVV10 relaxation in a fixed cell (22 atoms, 36 k-points, cell with vacuum, 7 steps): 25 s on 16 vCPUs (AMD EPYC).", "r²SCAN+rVV10 single point, 2 runs: 3 s (11 atoms, 768 k-points) and 4 s (22 atoms, 64 k-points, cell with vacuum) on one H100 GPU.", "r²SCAN+rVV10 relaxation in a fixed cell, 2 runs (44 atoms, 20 k-points, cell with vacuum, 10 steps): 69 s to 3.0 min each on 16 vCPUs.", "r²SCAN+rVV10 single point, 4 runs: from 23 s (11 atoms, 805 k-points) to 89 s (44 atoms, 35 k-points, cell with vacuum) on 16 vCPUs, summing to 3.2 min.", "Together these used 4.0 vCPU-hours and 7 s of an H100.", "These runs were for 3 cuts of its faces together."]}}